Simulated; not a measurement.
{"formula": "Ba2LaHfO6", "space_group": "C2/m", "property": "electric field gradients and quadrupole couplings", "method": {"name": "r²SCAN", "program": "dft", "known_error": "In our tests on 74 crystals, none a known magnet or with a U, 83 quadrupole couplings lay typically 10% from the measured ones, but small ones can be far off, and in four salts with nearly degenerate d orbitals Fe's Mössbauer splittings were mostly 1.6 to 3 times too large."}, "notes": ["The gradients are for atoms at rest. Vzz is the tensor's principal value of largest size. A coupling is the size of eQVzz/h, for the isotope's tabulated quadrupole moment Q (Stone, IAEA, INDC(NDS)-0833, 2021). A site's number counts its element's sites in the structure's order.", "Spin–orbit coupling is left out, which can move the gradients at and beside Hf. In our tests it moved some heavy elements' by next to nothing, and Bi's in Bi₂Se₃ by over half.", "The gradients are those of the magnetic state, whose order, uneven filling of the orbitals or slight distortion can give a site a gradient or an asymmetry that the structure's symmetry forbids. Where it makes a site's atoms differ, the largest is given. An NQR line leaves out the hyperfine field of that order, which would split it.", "The remaining notes are on the crystal's structure and ground state.", "r²SCAN can give a metal moments that are too large, or that the real one lacks, and can choose the wrong order."], "caution": "Some of these results are doubtful; see the notes after them.", "values": {"sites": {"Ba": {"Vzz_1e21_V_per_m2": -5.99, "asymmetry": 0.75, "isotope": "137Ba", "quadrupole_coupling_size_MHz": 34.2, "highest_NQR_line_MHz": 18.6}, "La": {"Vzz_1e21_V_per_m2": -3.57, "asymmetry": 0.45, "Vzz_axis": "at 51° to its shortest bond (to O)", "isotope": "139La", "quadrupole_coupling_size_MHz": 17.8, "highest_NQR_line_MHz": 3.73}, "Hf": {"Vzz_1e21_V_per_m2": -3.66, "asymmetry": 0.55, "isotope": "177Hf", "quadrupole_coupling_size_MHz": 298, "highest_NQR_line_MHz": 61.9}, "O1": {"Vzz_1e21_V_per_m2": -0.47, "asymmetry": 0.35, "isotope": "17O", "quadrupole_coupling_size_MHz": 0.293, "highest_NQR_line_MHz": 0.086}, "O2": {"Vzz_1e21_V_per_m2": -0.83, "asymmetry": 0.8, "isotope": "17O", "quadrupole_coupling_size_MHz": 0.516, "highest_NQR_line_MHz": 0.141}}}, "structure": {"cell": {"a": 10.648, "b": 6.147, "c": 6.223, "beta": 124.98}, "sites": [["Ba", "4i", 0.2476, 0, 0.7383], ["La", "2a", 0, 0, 0], ["Hf", "2d", 0, 0.5, 0.5], ["O", "4i", 0.2681, 0, 0.1888], ["O", "8j", 0.0453, 0.2629, 0.3139]], "relaxed_in": "r²SCAN", "starting_structure": "a calculated one from the Alexandria database"}, "ground_state": {"method": "r²SCAN", "program": "dft", "energy_above_hull_meV_per_atom": 127, "magnetic_order": "ferromagnetic", "kind_of_order_is_decided_in_this_method": false}, "notes_on_the_results": {"notes": ["At Ba, Hf, O1 and O2, a coarser mesh of k-points may change the gradient by up to a quarter, or by 0.04 × 10²¹ V/m² where it is small.", "The remaining notes are on the crystal's structure and ground state.", "The magnetic order is undecided, since the lowest states are too close to rank with confidence.", "The crystal's carriers and moments are those of holes in its anions' p bands. A functional without exact exchange spreads such holes too far, and so can a hybrid on the same symmetric structure. A real crystal would probably trap them, on single anions or in bonds between two, and not be a magnetic metal."]}, "run_times": {"this_property": ["r²SCAN single point with electric field gradients, 2 runs (10 atoms, spin-polarised): 87 s (1,152 k-points) and 2.5 min (2,400 k-points) on 16 vCPUs (AMD EPYC)."]}}